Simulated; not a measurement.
{"formula": "HfNBr", "space_group": "Pmmn", "property": "relaxed structure and formation energy", "method": {"name": "r²SCAN+rVV10", "program": "dft", "known_error": "On layered crystals in our tests, it missed measured formation enthalpies by 0.08 eV per atom and volumes by 1.9% on average. Its competing phases and elements may have used any of our builds. Put on one zero, their energies agreed within 0.13 meV per atom in nine of ten, but about one magnetic run in fifty ended in another state."}, "notes": ["A learned potential took the relaxation's first steps, and DFT finished it. No distortion of lower symmetry was looked for, except any that an order of spins or orbitals brings, so the crystal may be unstable against one.", "The values with spin–orbit coupling rest on a further run, with no atom moved. All the others leave it out.", "The hull is built from a list of measured and predicted phases of these elements, in the same method. Most of those were relaxed by a learned potential and then loosely by DFT, which in a few left the potential's cell as it was.", "In our tests the cohesive energies of 22 transition metals missed by 0.4 eV per atom on average, and a compound carries its elements' errors in proportion.", "The formation energy is relative to hcp Hf, N₂ molecules and solid Br₂.", "A real form can lie above another if it is made at high pressure or temperature. DFT can also misrank two forms, as r²SCAN puts rutile above anatase, and hcp Co above bcc.", "The gap in r²SCAN+rVV10 is typically 20 to 30% too narrow, by our tests."], "values": {"formation_energy_eV_per_atom": -1.925, "energy_above_hull_meV_per_atom": 22, "cohesive_energy_eV_per_atom": 6.25, "band_gap_eV": 2.51, "gap_is_direct": true, "least_direct_gap_eV": 2.51, "density_g_per_cm3": 7.18, "volume_Å3_per_atom": 21.0, "magnetic_order": "none", "formation_energy_with_spin_orbit_eV_per_atom": -1.921, "band_gap_with_spin_orbit_eV": 2.53, "least_direct_gap_with_spin_orbit_eV": 2.53, "dimensions_of_bonding": 2, "is_polar": false, "nearest_neighbours_Å": {"Hf–N": 2.12, "Hf–Br": 2.73}, "neighbours": {"Hf": "4 N (2 at 2.12 and 2 at 2.13 Å) and 2 Br at 2.73 Å", "N": "4 Hf (2 at 2.12 and 2 at 2.13 Å)", "Br": "2 Hf at 2.73 Å (81° apart)"}, "shortest_distances_of_other_pairs_Å": {"Hf–Hf": 3.22}, "lowest_mixture_of_other_formulas": [{"formula": "Hf3N4", "space_group": "Pnma", "share_of_atoms": 0.583, "formation_energy_eV_per_atom": -1.947, "structure_is_from": "the Materials Project"}, {"formula": "HfBr4", "space_group": "P2/c", "share_of_atoms": 0.417, "formation_energy_eV_per_atom": -1.57, "structure_is_by_analogy": true}], "energy_above_that_mixture_meV_per_atom": -135}, "measured": ["Measured at an unlisted temperature: a = 3.561 Å, b = 4.117 Å and c = 8.644 Å (Oró-Solé et al., Solid State Sciences 4, 475, 2002; COD 1532008). The relaxed volume is 0.6% smaller. In the measured cell, the relaxed fractional coordinates put every atom within 0.05 Å of its measured place.", "Measured: volume 21.12 Å³/atom (diffraction)."], "structure": {"origin_choice": 2, "cell": {"a": 3.558, "b": 4.099, "c": 8.638}, "sites": [["Hf", "2a", 0.25, 0.25, 0.0998], ["N", "2b", 0.25, 0.75, 0.0354], ["Br", "2b", 0.25, 0.75, 0.6605]], "relaxed_in": "r²SCAN+rVV10", "before_relaxation": {"source": "a measured one from the Crystallography Open Database", "space_group": "Pmmn", "origin_choice": 2, "cell": {"a": 3.561, "b": 4.117, "c": 8.644}, "sites": [["Hf", "2a", 0.25, 0.25, 0.1], ["N", "2b", 0.25, 0.75, 0.041], ["Br", "2b", 0.25, 0.75, 0.6607]]}}, "notes_on_the_results": {"notes": ["Through its 4 N and 2 Br, Hf shares edges with 6 Hf, and corners with 2 Hf (Hf–N–Hf 150°).", "The strongest bonds, judged by their lengths, form layers, and the shortest contact between those is Br–Br at 3.88 Å.", "The crystal lies 22 meV per atom above another structure of this formula, one from the Materials Project in space group R-3m. That structure has a formation energy of −1.947 eV per atom and 18.3 Å³ per atom, and is listed with 6 atoms in its primitive cell. On its own mesh of k-points, that structure's gap is 2.1 eV in r²SCAN+rVV10. The Materials Project or the COD lists a sample in that space group.", "No moments survive from a start with parallel spins.", "The band gap is direct, at Γ."]}, "run_times": {"relaxation_and_ground_state": ["r²SCAN+rVV10 single point, 2 runs (6 atoms): 6 s (48 k-points) and 12 s (80 k-points, spin-polarised) on 4 vCPUs (AMD EPYC).", "r²SCAN+rVV10 relaxation (6 atoms, 80 k-points, 9 steps): 16 s on 4 vCPUs (AMD EPYC).", "r²SCAN+rVV10 relaxation (6 atoms, 336 k-points, 2 steps): 6 s on 16 vCPUs (AMD EPYC).", "r²SCAN+rVV10 single point with band energies, 2 runs (6 atoms, 80 k-points): 7 s (bands at 5 k-points) and 9 s (bands at 100 k-points) on 4 vCPUs (AMD EPYC).", "r²SCAN+rVV10+SOC single point with band energies (6 atoms, 48 k-points, bands at 11 k-points): 13 s on 4 vCPUs (AMD EPYC).", "Together these used 5.8 vCPU-minutes."]}}